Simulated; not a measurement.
{"conductor": "CuAl2 (θ phase)", "space_group": "I4/mcm (140)", "shape": "a free-standing (101) film with both faces ending in Al that, as cut, lies 0.34 Å above the next layer, of Cu", "atoms_in_the_bare_cut's_repeat": "Al12Cu6", "cover_on_the_upper_face": "F", "nominal_thickness_nm_at_r²SCAN's_lattice": 1.12, "series": ["The (101) films of CuAl2 (θ phase) with both faces ending in Al that, as cut, lies 0.34 Å above the next layer, of Cu, with F on the upper face", "Covers on the 1.12 nm (101) film of CuAl2 (θ phase) with both faces ending in Al that, as cut, lies 0.34 Å above the next layer, of Cu"], "about": "The ballistic conductance counts the channels that are open along the current, with the atoms at rest. It's the most that this perfect periodic structure could pass, with ideal contacts, and isn't a resistivity: a real line conducts far less once it's longer than a mean free path, and roughness can scatter its surface's states most.", "method": "Plane-wave PAW DFT in VASP, in r²SCAN, PBEsol and RPBE, at 450 eV, with the datasets F, Al and Cu, about 13 Å of vacuum and no dipole correction. The structure is r²SCAN's, and in PBEsol and RPBE it's scaled evenly to that method's own bulk volume, without being relaxed again. The self-consistent run, which gives the work function, has a Gaussian smearing of 0.06 eV, and k-points that span 60 Å or more. In its fixed potential we took the bands and their slopes at 192 k-points in r²SCAN. Our own script then continued each level linearly across its cell of that mesh, found the chemical potential at 300 K, and averaged the number of open channels over the electrons' energies. The bulk's values are calculated likewise, along the same direction. The nominal thickness is that of a layer that holds the conductor's atoms at the bulk's mean volume for an atom. The adsorption energy is over the bare film and half of a molecule of F2, at 0 K and with no zero-point energy, so a negative one binds. 1 fΩ m² is 10⁻¹⁵ Ω m², and one quantum is 77.5 µS.", "structure_found_by": "It's a flat cut through the crystal. It keeps r²SCAN's bulk lattice along its plane, in the shortest repeat. PBEsol relaxed all its atoms, both as cut and from a shaken start with no symmetry. The shaken one ended no lower, to within 7 meV, so r²SCAN then relaxed the other. Longer repeats and other packings weren't searched, so it needn't be the lowest form, and a real film might reconstruct or break up. One F atom in each repeat was then set on the upper face at 6 places in turn, and the whole film was shaken and relaxed in PBEsol. Those ended up to 0.60 eV apart, and r²SCAN relaxed the lowest, in any symmetry that it nearly had and that cost it no energy. It did the same for the next that was over 0.02 eV higher, and this is the lower of the two. Other coverages, other orders and starts beneath the face weren't tried. The cover has one atom in each repeat of the bare film, or 4.3 per nm². It's perfectly ordered, so it changes the bands but scatters nothing. Its atoms lie 4.9 Å apart, in rows that are 4.7 Å apart and run at 0° to [1-1-1] and 52° to [010]. r²SCAN's relaxation has 0.1 eV of smearing, and k-points that span 40 Å or more. With those it also tried a start with parallel moments and one with mixed signs. No moment of 0.1 μB stayed that lowers the cell by 3 meV, so the final runs start with no spin.", "tests": "Our sums gave free electrons' exact conductance within 1% in one, two and three dimensions, but they can miscount at a node or a small gap, usually upwards, unless the mesh there is very fine. Several metals' bulk conductances are within about 1% of those that a second code, our DFT code, gave by another method, and CoSi's and CuAl2's within 3%. A finer mesh moved most tested bulks' by at most about 1%. In seven films, of Cu, Ru, Mo, NiAl, MoP, CoSi and NbAs, a cutoff of 600 eV, 5 Å more vacuum, denser k-points or a finer mesh for the bands moved r²SCAN's conductance by at most 1.1%, its excess energy by 0.4% and its work function by 0.03 eV (0.7%). ", "lab_check": "The conductance hasn't been checked against measurements. The work functions missed our check, on 24 clean faces of ten elements, in films of 1.5 nm or more, against Derry, Kern and Worth's recommended values (as arXiv:1902.07811 quotes them). On average r²SCAN's were 0.28 eV (5.9%) off, PBEsol's 0.20 eV (4.2%) and RPBE's 0.41 eV (8.7%), mostly too low, where our mark was 5%. Their changes between faces were 38 to 43% off, against a mark of 35%, though about 89% had the right sign.", "doubts": ["Some of these results are doubtful; see the notes after them."], "results": {"r²SCAN": {"ballistic_conductance_along": {"[1-1-1]": {"in_quanta_of_2e2_over_h_per_nm_of_width": 6.58, "per_area_of_the_cross_section_per_fOhm_m2": 0.454, "the_bulk's_per_fOhm_m2": 0.955, "over_the_bulk's": 0.475, "over_the_bare_film's": 0.837, "quanta_with_the_chemical_potential_shifted_by_eV": {"-0.2": 7.73, "-0.1": 7.05, "+0.1": 6.56, "+0.2": 6.23}, "conductivity_over_the_bulk's_if_all_states_had_one_lifetime": 0.299}, "[010]": {"in_quanta_of_2e2_over_h_per_nm_of_width": 7.02, "per_area_of_the_cross_section_per_fOhm_m2": 0.484, "the_bulk's_per_fOhm_m2": 0.928, "over_the_bulk's": 0.521, "over_the_bare_film's": 0.804, "quanta_with_the_chemical_potential_shifted_by_eV": {"-0.2": 9.05, "-0.1": 7.7, "+0.1": 7.51, "+0.2": 7.31}, "conductivity_over_the_bulk's_if_all_states_had_one_lifetime": 0.316}}, "density_of_states_at_the_chemical_potential_per_eV_and_atom_of_the_conductor": 0.288, "the_bulk's_density_of_states": 0.309, "mean_of_the_two_faces'_work_functions_eV": 5.06, "adsorption_energy_eV_per_atom": -4.46}, "PBEsol": {"lengths_scaled_by": 1.0025, "ballistic_conductance_along": {"[1-1-1]": {"in_quanta_of_2e2_over_h_per_nm_of_width": 6.74, "per_area_of_the_cross_section_per_fOhm_m2": 0.464, "the_bulk's_per_fOhm_m2": 0.983, "over_the_bulk's": 0.472, "over_the_bare_film's": 0.845, "quanta_with_the_chemical_potential_shifted_by_eV": {"-0.2": 7.96, "-0.1": 7.38, "+0.1": 6.68, "+0.2": 6.73}, "conductivity_over_the_bulk's_if_all_states_had_one_lifetime": 0.288}, "[010]": {"in_quanta_of_2e2_over_h_per_nm_of_width": 7.35, "per_area_of_the_cross_section_per_fOhm_m2": 0.506, "the_bulk's_per_fOhm_m2": 0.954, "over_the_bulk's": 0.53, "over_the_bare_film's": 0.818, "quanta_with_the_chemical_potential_shifted_by_eV": {"-0.2": 9.32, "-0.1": 8.08, "+0.1": 7.63, "+0.2": 7.72}, "conductivity_over_the_bulk's_if_all_states_had_one_lifetime": 0.316}}, "density_of_states_at_the_chemical_potential_per_eV_and_atom_of_the_conductor": 0.321, "the_bulk's_density_of_states": 0.327, "mean_of_the_two_faces'_work_functions_eV": 5.01, "adsorption_energy_eV_per_atom": -4.22}, "RPBE": {"lengths_scaled_by": 1.0202, "ballistic_conductance_along": {"[1-1-1]": {"in_quanta_of_2e2_over_h_per_nm_of_width": 6.59, "per_area_of_the_cross_section_per_fOhm_m2": 0.446, "the_bulk's_per_fOhm_m2": 0.971, "over_the_bulk's": 0.459, "over_the_bare_film's": 0.834, "quanta_with_the_chemical_potential_shifted_by_eV": {"-0.2": 7.99, "-0.1": 7.31, "+0.1": 6.62, "+0.2": 6.82}, "conductivity_over_the_bulk's_if_all_states_had_one_lifetime": 0.28}, "[010]": {"in_quanta_of_2e2_over_h_per_nm_of_width": 7.28, "per_area_of_the_cross_section_per_fOhm_m2": 0.492, "the_bulk's_per_fOhm_m2": 0.943, "over_the_bulk's": 0.522, "over_the_bare_film's": 0.813, "quanta_with_the_chemical_potential_shifted_by_eV": {"-0.2": 9.27, "-0.1": 8.04, "+0.1": 7.48, "+0.2": 7.68}, "conductivity_over_the_bulk's_if_all_states_had_one_lifetime": 0.306}}, "density_of_states_at_the_chemical_potential_per_eV_and_atom_of_the_conductor": 0.331, "the_bulk's_density_of_states": 0.335, "mean_of_the_two_faces'_work_functions_eV": 4.87, "adsorption_energy_eV_per_atom": -4.08}}, "agreement_on_the_conductance_per_area": {"[1-1-1]": {"range_across_methods_as_percent_of_their_mean": 4, "it_is": "below the bulk's in every method"}, "[010]": {"range_across_methods_as_percent_of_their_mean": 4, "it_is": "below the bulk's in every method"}}, "inside_the_film": {"about": "In r²SCAN. The shares of the conductance along [1-1-1] weigh each state by its projections on the atoms' spheres, which favour d orbitals.", "layers": 18, "spacings_of_the_top_layers_in_the_bulk_and_here_A": [[0.34, 0.303], [0.34, 0.367], [1.192, 1.094]], "the_cover": {"atoms_per_nm2": 4.3, "height_over_the_conductor's_highest_atom_A": 1.44, "bonds_within_1.25_times_its_shortest_A": {"Al": [1.68]}, "percent_of_the_conductance": 1.0}, "percent_of_the_conductance_by_layer_from_the_top": [["Al", 2.1], ["Cu", 8.6], ["Al", 4.0], ["Al", 4.0], ["Cu", 8.9], ["Al", 4.0], ["Al", 3.6], ["Cu", 10.7], ["Al", 4.6], ["Al", 4.3], ["Cu", 10.2], ["Al", 3.9], ["Al", 3.1], ["Cu", 8.7], ["Al", 3.4], ["Al", 3.2], ["Cu", 8.2], ["Al", 3.5]]}, "structure_in_r²SCAN": {"repeat_A": [[4.8699, 0.0, 0.0], [1.1798, 4.7248, 0.0]], "currents'_directions": {"[1-1-1]": [1.0, 0.0, 0.0], "[010]": [0.616, -0.788, 0.0]}, "atoms_A": [["Al", 4.207, 1.725, 7.573], ["Cu", 1.767, 1.493, 7.836], ["Al", 1.775, 3.994, 8.222], ["Al", 4.241, 4.639, 9.379], ["Cu", 3.036, 2.442, 9.761], ["Al", 0.612, 1.804, 10.069], ["Al", 1.814, 4.081, 11.246], ["Cu", 4.246, 3.396, 11.614], ["Al", 2.986, 1.189, 11.938], ["Al", 0.633, 1.781, 13.125], ["Cu", 0.584, 4.301, 13.463], ["Al", 2.999, 3.651, 13.807], ["Al", 2.978, 1.22, 14.876], ["Cu", 1.733, 5.25, 15.349], ["Al", 0.547, 3.035, 15.673], ["Al", 3.069, 3.627, 16.767], ["Cu", 1.864, 1.481, 17.135], ["Al", -0.736, 0.902, 17.438], ["F", 5.011, 0.823, 18.874]]}, "notes_on_the_results": {"doubts": ["Of the bare film. An atom moved by 0.6 Å from the ideal cut, so this has partly rebuilt itself, and may no longer have the named faces or the crystal's packing."]}, "run_times": ["r²SCAN relaxation of a bulk crystal, in VASP, 2 runs (6 atoms): 89 to 274 s each on 16 vCPUs (AMD EPYC).", "r²SCAN bands of a bulk crystal, in VASP (6 atoms): 454 s on 32 vCPUs (AMD EPYC).", "PBEsol relaxation of a bulk crystal, in VASP, 2 runs (6 atoms): 40 to 126 s each on 16 vCPUs (AMD EPYC).", "PBEsol bands of a bulk crystal, in VASP (6 atoms): 163 s on 32 vCPUs (AMD EPYC).", "RPBE relaxation of a bulk crystal, in VASP, 2 runs (6 atoms): 39 to 134 s each on 16 vCPUs (AMD EPYC).", "RPBE bands of a bulk crystal, in VASP (6 atoms): 176 s on 32 vCPUs (Intel Xeon).", "PBEsol relaxation of a film, in VASP, 10 runs (18 to 19 atoms): 235 to 2,711 s each on 16 vCPUs (AMD EPYC, Intel Xeon).", "r²SCAN relaxation of a film, in VASP, 3 runs (18 to 19 atoms): 1,805 to 3,417 s each on 16 vCPUs (AMD EPYC, Intel Xeon).", "r²SCAN single point of a film, in VASP, 7 runs (18 to 19 atoms): 1,422 to 2,030 s each on 16 vCPUs (AMD EPYC, Intel Xeon).", "r²SCAN bands of a film, in VASP, 2 runs (18 to 19 atoms): 4,325 to 4,622 s each on 16 vCPUs (AMD EPYC, Intel Xeon).", "r²SCAN single point of a bulk crystal, in VASP (6 atoms): 429 s on 16 vCPUs (Intel Xeon).", "PBEsol bands of a film, in VASP, 2 runs (18 to 19 atoms): 1,412 to 1,993 s each on 16 vCPUs (AMD EPYC, Intel Xeon).", "PBEsol single point of a bulk crystal, in VASP (6 atoms): 196 s on 16 vCPUs (AMD EPYC).", "RPBE bands of a film, in VASP, 2 runs (18 to 19 atoms): 1,892 to 2,493 s each on 16 vCPUs (Intel Xeon).", "RPBE single point of a bulk crystal, in VASP (6 atoms): 186 s on 16 vCPUs (AMD EPYC).", "PBEsol relaxation of a film, in VASP, which ended unfinished, 2 runs (19 atoms): 2,347 to 2,915 s each on 16 vCPUs (Intel Xeon).", "r²SCAN relaxation of a molecule, in VASP, 2 runs (2 atoms): 22 to 31 s each on 16 vCPUs (AMD EPYC).", "r²SCAN single point of a molecule, in VASP (2 atoms): 42 s on 16 vCPUs (AMD EPYC).", "PBEsol single point of a film, in VASP (18 atoms): 750 s on 16 vCPUs (AMD EPYC).", "PBEsol relaxation of a molecule, in VASP, 2 runs (2 atoms): 6 to 47 s each on 16 vCPUs (AMD EPYC).", "PBEsol single point of a molecule, in VASP (2 atoms): 12 s on 16 vCPUs (AMD EPYC).", "RPBE single point of a film, in VASP (18 atoms): 839 s on 16 vCPUs (AMD EPYC).", "RPBE relaxation of a molecule, in VASP, 2 runs (2 atoms): 8 to 17 s each on 16 vCPUs (AMD EPYC).", "RPBE single point of a molecule, in VASP (2 atoms): 12 s on 16 vCPUs (AMD EPYC)."]}